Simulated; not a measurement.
{"material": "amorphous Nb₀.₈Hf₀.₂O₂.₄ on InAs", "family": "amorphous insulators on silicon, germanium and other cubic channels", "design": {"channel": "InAs", "host": "Nb", "guest": "Hf", "share": 0.2, "nitrogen": 0}, "what": "one periodic stack of amorphous Nb₀.₈Hf₀.₂O₂.₄ and InAs(001), with two interfaces", "formula": "Hf9In48Nb36As40O120", "method": "A stack is periodic, with two abrupt interfaces on InAs(001), and has no native oxide, interlayer, hydrogen or fixed charge. Both of the channel's faces end in In. The insulator has just enough extra anions to take the electrons of the faces' cut bonds. The insulator was melted and quenched between the faces by the learned potential PET-MAD, with every mass set to 25 u, under restraints that keep the channel whole, its back bonds free of anions, the anions apart and the film unpolarised. Then r²SCAN relaxed it for up to about eight steps at one k-point, with the channel's inner planes held, and lined up the two sides by the potentials at their atoms. The insulator's edges are medians over 6 cells of the glass alone, which PET-MAD quenched and r²SCAN relaxed. They are from PBE0 with 1/ε∞ of exact exchange, in one snapshot of PET-MAD's zero-point and 300 K vibrations. The channel's edges are HSE06's at r²SCAN's lattice, with the valence edge raised as spin–orbit coupling raises r²SCAN's. The code is our DFT code, but for the channel's lattice and spin–orbit shift and the glass's ε∞, which are VASP's.", "check_against_measurements": {"summary": "This method failed its check, against internal photoemission from one group on 12 channels and photoemission from seven groups on silicon. Between channels, a change in the insulator's conduction edge over the channel's valence edge was 0.68 eV off (root mean square), where 0.5 was allowed and predicting no change gives 0.70. A change of insulator was 0.69 eV off for electrons, against 0.64, and 0.87 for holes, against 0.92. Without silica, both were about twice as far off as predicting no change. Against internal photoemission, the conduction edges of insulators other than silica lay 0.5 eV too low on silicon, on average, and 0.5 eV too high on germanium. Barriers for holes were 0.7 eV too high on average, and Al₂O₃'s and HfO₂'s on silicon 0.9 to 2.3 eV too high. Nine of the alloy channels weren't compared, SiGe among them. The channel's gap, which the barrier for electrons subtracts, is unchecked, as are the density, the permittivity and the bonds.", "properties": {}}, "caveats": ["The potential feels no long-range field, and it sets where the ions near the interface end up, and so the interface's dipole. Melting eight pairs again in r²SCAN moved their mean barriers by up to 0.7 eV, and the standard errors leave that out.", "A stack has a gap if r²SCAN gives it over 0.3 eV at its one k-point. The others are averaged in, and the mean is unsound if they are the majority.", "By our own rule, a cell is partly crystallised if its cations' strongest Bragg peak is over half a perfect crystal's. Glassy ones have 0.15 to 0.4 of it, and some lie between.", "The hybrid's gaps of these glasses can miss those of real films by about 2 eV either way. Silica's is 9.9 eV against a measured 8.9 (Afanas'ev and Stesmans, 2000)."], "this_stack": {"electron_barrier_ev": 1.987, "hole_barrier_ev": 2.915, "r2scan_gap_at_one_k_point_ev": 1.177}, "mean_of_all_stacks": {"electron_barrier_ev": 2.033, "hole_barrier_ev": 2.87, "percent_with_a_gap": 100.0}, "partly_crystallised": false, "strongest_bragg_peak_of_the_cations": 0.217, "mean_atom_of_the_channel_faces": {"bonds_to_insulator_anions": 2.562, "bonds_to_insulator_cations": 0.0, "bonds_along_the_face": 0.0, "share_with_under_four_bonds": 0.0}, "largest_force_left_ev_angstrom": 0.282, "quench_ps": 13.8, "structure_from_learned_potential": {"lattice_angstrom": [[12.219, 0.0, 0.0], [0.0, 12.219, 0.0], [0.0, 0.0, 37.843]], "sites_fractional": [["In", 0.9825, 0.9783, 0.4039], ["In", 0.2229, 0.2856, 0.4013], ["In", 0.9748, 0.4896, 0.4004], ["In", 0.2763, 0.7727, 0.3956], ["In", 0.4941, 0.9953, 0.3964], ["In", 0.7205, 0.2192, 0.3983], ["In", 0.5003, 0.5164, 0.4164], ["In", 0.7256, 0.7705, 0.4072], ["As", 0.107, 0.3876, 0.3558], ["As", 0.3583, 0.1368, 0.3665], ["As", 0.1211, 0.8751, 0.362], ["As", 0.3857, 0.6196, 0.3617], ["As", 0.611, 0.3803, 0.3695], ["As", 0.8764, 0.1194, 0.3617], ["As", 0.6212, 0.8758, 0.3567], ["As", 0.8607, 0.6388, 0.3684], ["In", 0.994, 0.2439, 0.3204], ["In", 0.2489, 0.0039, 0.323], ["In", 0.9963, 0.7454, 0.3233], ["In", 0.2547, 0.5057, 0.3215], ["In", 0.4952, 0.2507, 0.3246], ["In", 0.7519, 0.0006, 0.3205], ["In", 0.4971, 0.7454, 0.3202], ["In", 0.7453, 0.4993, 0.3259], ["As", 0.125, 0.125, 0.2825], ["As", 0.375, 0.375, 0.2825], ["As", 0.125, 0.625, 0.2825], ["As", 0.375, 0.875, 0.2825], ["As", 0.625, 0.125, 0.2825], ["As", 0.875, 0.375, 0.2825], ["As", 0.625, 0.625, 0.2825], ["As", 0.875, 0.875, 0.2825], ["In", 0.0, 0.0, 0.2422], ["In", 0.25, 0.25, 0.2422], ["In", 0.0, 0.5, 0.2422], ["In", 0.25, 0.75, 0.2422], ["In", 0.5, 0.0, 0.2422], ["In", 0.75, 0.25, 0.2422], ["In", 0.5, 0.5, 0.2422], ["In", 0.75, 0.75, 0.2422], ["As", 0.125, 0.375, 0.2018], ["As", 0.375, 0.125, 0.2018], ["As", 0.125, 0.875, 0.2018], ["As", 0.375, 0.625, 0.2018], ["As", 0.625, 0.375, 0.2018], ["As", 0.875, 0.125, 0.2018], ["As", 0.625, 0.875, 0.2018], ["As", 0.875, 0.625, 0.2018], ["In", 0.0, 0.25, 0.1614], ["In", 0.25, 0.0, 0.1614], ["In", 0.0, 0.75, 0.1614], ["In", 0.25, 0.5, 0.1614], ["In", 0.5, 0.25, 0.1614], ["In", 0.75, 0.0, 0.1614], ["In", 0.5, 0.75, 0.1614], ["In", 0.75, 0.5, 0.1614], ["As", 0.125, 0.125, 0.1211], ["As", 0.375, 0.375, 0.1211], ["As", 0.125, 0.625, 0.1211], ["As", 0.375, 0.875, 0.1211], ["As", 0.625, 0.125, 0.1211], ["As", 0.875, 0.375, 0.1211], ["As", 0.625, 0.625, 0.1211], ["As", 0.875, 0.875, 0.1211], ["In", 0.9922, 0.008, 0.083], ["In", 0.254, 0.25, 0.0796], ["In", 0.9929, 0.5064, 0.0817], ["In", 0.2446, 0.7563, 0.0803], ["In", 0.4863, 0.0122, 0.0793], ["In", 0.7406, 0.2604, 0.0789], ["In", 0.498, 0.4957, 0.079], ["In", 0.7409, 0.7592, 0.0828], ["As", 0.1194, 0.3836, 0.0409], ["As", 0.3878, 0.1527, 0.0363], ["As", 0.1261, 0.901, 0.0439], ["As", 0.3705, 0.6233, 0.0412], ["As", 0.6219, 0.381, 0.0331], ["As", 0.8667, 0.1264, 0.0406], ["As", 0.614, 0.8753, 0.0415], ["As", 0.8664, 0.6368, 0.0435], ["In", 0.0029, 0.2478, 0.0043], ["In", 0.2425, 0.0409, 0.0008], ["In", 0.9995, 0.7637, 0.0093], ["In", 0.2149, 0.5326, 0.0013], ["In", 0.5748, 0.2608, 0.973], ["In", 0.7451, 0.9969, 0.0016], ["In", 0.4908, 0.75, 0.9992], ["In", 0.7286, 0.5445, 0.9979], ["O", 0.4718, 0.3873, 0.4576], ["Hf", 0.0698, 0.1584, 0.9285], ["O", 0.1692, 0.0196, 0.7916], ["O", 0.3795, 0.2711, 0.8768], ["O", 0.5441, 0.4542, 0.8804], ["O", 0.7922, 0.3558, 0.87], ["Hf", 0.7224, 0.0034, 0.4543], ["O", 0.508, 0.0036, 0.8963], ["O", 0.6086, 0.6563, 0.4297], ["O", 0.7611, 0.6106, 0.6769], ["O", 0.1611, 0.5311, 0.9478], ["O", 0.3222, 0.6429, 0.6702], ["O", 0.4097, 0.0906, 0.8391], ["Nb", 0.494, 0.7589, 0.4534], ["Nb", 0.1365, 0.7315, 0.8649], ["Nb", 0.2996, 0.2809, 0.7309], ["Hf", 0.4857, 0.433, 0.7758], ["Nb", 0.4393, 0.549, 0.6592], ["O", 0.1516, 0.2622, 0.5148], ["Nb", 0.6873, 0.104, 0.5508], ["Nb", 0.588, 0.1193, 0.6425], ["O", 0.6347, 0.689, 0.9013], ["O", 0.3554, 0.7649, 0.9664], ["Nb", 0.3681, 0.5495, 0.8616], ["O", 0.8773, 0.4369, 0.6371], ["O", 0.1905, 0.7313, 0.6158], ["Hf", 0.9747, 0.2309, 0.5375], ["O", 0.5344, 0.3132, 0.7431], ["O", 0.0621, 0.5645, 0.6091], ["O", 0.6379, 0.2472, 0.6625], ["O", 0.1512, 0.2517, 0.7523], ["O", 0.1977, 0.6946, 0.4367], ["O", 0.9846, 0.6073, 0.677], ["O", 0.4919, 0.2188, 0.6141], ["Hf", 0.061, 0.1652, 0.7924], ["O", 0.7039, 0.4832, 0.9323], ["O", 0.7176, 0.9486, 0.752], ["O", 0.8402, 0.9142, 0.4282], ["O", 0.479, 0.0022, 0.6198], ["O", 0.8558, 0.4318, 0.9834], ["O", 0.9001, 0.9908, 0.7016], ["O", 0.3383, 0.8765, 0.6552], ["O", 0.5626, 0.4675, 0.6844], ["Nb", 0.8723, 0.5032, 0.6817], ["O", 0.3993, 0.467, 0.821], ["Hf", 0.219, 0.2727, 0.87], ["O", 0.575, 0.9766, 0.5524], ["Nb", 0.2248, 0.5503, 0.4489], ["O", 0.6044, 0.229, 0.8645], ["O", 0.1149, 0.7982, 0.8183], ["O", 0.0823, 0.385, 0.8562], ["O", 0.8049, 0.9019, 0.9592], ["O", 0.1539, 0.6935, 0.9946], ["Nb", 0.0424, 0.2517, 0.711], ["O", 0.7529, 0.4495, 0.7157], ["Nb", 0.0419, 0.7124, 0.6399], ["Nb", 0.8302, 0.3716, 0.9405], ["Nb", 0.325, 0.0621, 0.7973], ["O", 0.3528, 0.1741, 0.7633], ["Nb", 0.212, 0.7824, 0.9558], ["O", 0.535, 0.6706, 0.6877], ["O", 0.7056, 0.5453, 0.8419], ["O", 0.1385, 0.3213, 0.9192], ["O", 0.9544, 0.3755, 0.702], ["O", 0.7216, 0.2691, 0.9443], ["O", 0.3835, 0.2676, 0.521], ["O", 0.4234, 0.5897, 0.9085], ["O", 0.0231, 0.8377, 0.881], ["O", 0.9375, 0.7542, 0.6138], ["Nb", 0.1071, 0.4688, 0.9074], ["Hf", 0.6479, 0.324, 0.7087], ["O", 0.7144, 0.0376, 0.5045], ["Nb", 0.9403, 0.8775, 0.9209], ["O", 0.5759, 0.6257, 0.9711], ["Nb", 0.7125, 0.7795, 0.9385], ["O", 0.4765, 0.7876, 0.4973], ["O", 0.2946, 0.2739, 0.5835], ["O", 0.9501, 0.4341, 0.9077], ["O", 0.1196, 0.339, 0.6279], ["O", 0.2306, 0.0215, 0.7011], ["O", 0.1841, 0.3166, 0.6924], ["Nb", 0.3442, 0.0297, 0.6686], ["O", 0.8712, 0.3661, 0.4209], ["O", 0.0706, 0.847, 0.6653], ["O", 0.6223, 0.0865, 0.421], ["O", 0.361, 0.4247, 0.645], ["O", 0.9465, 0.268, 0.8124], ["Nb", 0.0463, 0.9052, 0.7898], ["O", 0.2706, 0.6585, 0.8475], ["O", 0.0694, 0.6045, 0.8771], ["O", 0.4861, 0.0699, 0.6813], ["Nb", 0.549, 0.5251, 0.9317], ["O", 0.1252, 0.1479, 0.9789], ["O", 0.3889, 0.9502, 0.7797], ["O", 0.5654, 0.5522, 0.7539], ["O", 0.9466, 0.2593, 0.9523], ["O", 0.4085, 0.8587, 0.4216], ["O", 0.2228, 0.0682, 0.5062], ["Nb", 0.3488, 0.3446, 0.4803], ["Nb", 0.1405, 0.1337, 0.4718], ["O", 0.9942, 0.1373, 0.4902], ["O", 0.6915, 0.0267, 0.6725], ["O", 0.5823, 0.8607, 0.9545], ["O", 0.7219, 0.7088, 0.7422], ["O", 0.7477, 0.1921, 0.7221], ["O", 0.9032, 0.818, 0.7824], ["Nb", 0.6391, 0.5959, 0.7108], ["O", 0.9811, 0.3689, 0.5661], ["Nb", 0.4597, 0.2865, 0.5706], ["O", 0.7823, 0.6799, 0.9648], ["Nb", 0.6476, 0.3827, 0.8537], ["Hf", 0.2709, 0.2874, 0.645], ["O", 0.8323, 0.1635, 0.5506], ["O", 0.9755, 0.1628, 0.7452], ["O", 0.6097, 0.3738, 0.8076], ["O", 0.2164, 0.7705, 0.9054], ["Nb", 0.7665, 0.0447, 0.7137], ["O", 0.2554, 0.4577, 0.8808], ["Nb", 0.2264, 0.1733, 0.5494], ["O", 0.291, 0.4435, 0.4197], ["O", 0.5905, 0.2169, 0.5454], ["O", 0.0117, 0.7882, 0.9532], ["Nb", 0.5138, 0.0097, 0.9462], ["Nb", 0.4442, 0.9577, 0.5755], ["O", 0.4504, 0.6323, 0.6188], ["O", 0.3651, 0.2379, 0.6884], ["Nb", 0.9435, 0.3191, 0.8583], ["O", 0.6171, 0.0841, 0.9776], ["O", 0.6789, 0.0916, 0.6018], ["O", 0.4892, 0.1718, 0.9324], ["O", 0.0918, 0.143, 0.5674], ["O", 0.3868, 0.8179, 0.5854], ["O", 0.3454, 0.0644, 0.5607], ["O", 0.343, 0.4154, 0.7466], ["Nb", 0.332, 0.7464, 0.6292], ["O", 0.813, 0.1567, 0.4447], ["O", 0.4922, 0.4219, 0.5731], ["Nb", 0.6382, 0.6737, 0.8513], ["O", 0.0824, 0.5048, 0.4429], ["O", 0.1848, 0.9242, 0.9629], ["O", 0.6894, 0.7839, 0.8178], ["O", 0.6284, 0.8668, 0.446], ["O", 0.97, 0.0257, 0.8055], ["O", 0.4977, 0.6533, 0.8413], ["O", 0.0677, 0.2542, 0.4368], ["O", 0.9107, 0.3308, 0.4976], ["O", 0.2786, 0.1203, 0.6361], ["O", 0.2744, 0.2312, 0.4527], ["Nb", 0.9223, 0.2662, 0.4546], ["Hf", 0.0667, 0.9762, 0.6958], ["Nb", 0.4796, 0.1578, 0.8798], ["O", 0.1106, 0.0315, 0.4372], ["O", 0.1901, 0.2096, 0.8229], ["O", 0.4942, 0.4069, 0.9539], ["O", 0.2723, 0.4753, 0.4917], ["O", 0.0473, 0.1396, 0.6784], ["O", 0.1917, 0.1347, 0.8954], ["O", 0.9714, 0.1988, 0.8831], ["Nb", 0.7563, 0.8154, 0.774], ["O", 0.9766, 0.0209, 0.9264], ["Nb", 0.0125, 0.4267, 0.61], ["O", 0.0708, 0.8984, 0.7419], ["O", 0.3865, 0.9952, 0.9678], ["O", 0.8065, 0.8167, 0.8997], ["O", 0.4015, 0.6275, 0.4468]]}, "structure_after_r2scan": {"lattice_angstrom": [[12.219, 0.0, 0.0], [0.0, 12.219, 0.0], [0.0, 0.0, 37.843]], "sites_fractional": [["In", 0.9909, 0.9753, 0.4035], ["In", 0.231, 0.2857, 0.4023], ["In", 0.9837, 0.4876, 0.4027], ["In", 0.2821, 0.7713, 0.3988], ["In", 0.5006, 0.9945, 0.3982], ["In", 0.7299, 0.2175, 0.4001], ["In", 0.5086, 0.5182, 0.4185], ["In", 0.7307, 0.766, 0.4083], ["As", 0.1132, 0.3882, 0.3571], ["As", 0.3635, 0.1345, 0.3676], ["As", 0.1278, 0.87, 0.3625], ["As", 0.3904, 0.619, 0.3636], ["As", 0.6168, 0.3783, 0.3713], ["As", 0.8819, 0.1183, 0.3623], ["As", 0.6257, 0.8741, 0.358], ["As", 0.866, 0.6347, 0.3697], ["In", 0.9972, 0.2469, 0.3211], ["In", 0.2511, 0.0044, 0.3235], ["In", 0.997, 0.7447, 0.3237], ["In", 0.2577, 0.5087, 0.3222], ["In", 0.4979, 0.2513, 0.3254], ["In", 0.7531, 0.0014, 0.3212], ["In", 0.4982, 0.7467, 0.3211], ["In", 0.7469, 0.4986, 0.3264], ["As", 0.125, 0.125, 0.2825], ["As", 0.375, 0.375, 0.2825], ["As", 0.125, 0.625, 0.2825], ["As", 0.375, 0.875, 0.2825], ["As", 0.625, 0.125, 0.2825], ["As", 0.875, 0.375, 0.2825], ["As", 0.625, 0.625, 0.2825], ["As", 0.875, 0.875, 0.2825], ["In", 0.0, 0.0, 0.2422], ["In", 0.25, 0.25, 0.2422], ["In", 0.0, 0.5, 0.2422], ["In", 0.25, 0.75, 0.2422], ["In", 0.5, 0.0, 0.2422], ["In", 0.75, 0.25, 0.2422], ["In", 0.5, 0.5, 0.2422], ["In", 0.75, 0.75, 0.2422], ["As", 0.125, 0.375, 0.2018], ["As", 0.375, 0.125, 0.2018], ["As", 0.125, 0.875, 0.2018], ["As", 0.375, 0.625, 0.2018], ["As", 0.625, 0.375, 0.2018], ["As", 0.875, 0.125, 0.2018], ["As", 0.625, 0.875, 0.2018], ["As", 0.875, 0.625, 0.2018], ["In", 0.0, 0.25, 0.1614], ["In", 0.25, 0.0, 0.1614], ["In", 0.0, 0.75, 0.1614], ["In", 0.25, 0.5, 0.1614], ["In", 0.5, 0.25, 0.1614], ["In", 0.75, 0.0, 0.1614], ["In", 0.5, 0.75, 0.1614], ["In", 0.75, 0.5, 0.1614], ["As", 0.125, 0.125, 0.1211], ["As", 0.375, 0.375, 0.1211], ["As", 0.125, 0.625, 0.1211], ["As", 0.375, 0.875, 0.1211], ["As", 0.625, 0.125, 0.1211], ["As", 0.875, 0.375, 0.1211], ["As", 0.625, 0.625, 0.1211], ["As", 0.875, 0.875, 0.1211], ["In", 0.0006, 0.0007, 0.0822], ["In", 0.2566, 0.2474, 0.0785], ["In", 0.0006, 0.499, 0.0809], ["In", 0.2477, 0.752, 0.0786], ["In", 0.488, 0.0104, 0.0792], ["In", 0.7472, 0.2542, 0.0793], ["In", 0.5015, 0.492, 0.0786], ["In", 0.7466, 0.7527, 0.083], ["As", 0.1226, 0.3765, 0.038], ["As", 0.3944, 0.1505, 0.0354], ["As", 0.1241, 0.8887, 0.0407], ["As", 0.3766, 0.6182, 0.0391], ["As", 0.6305, 0.3734, 0.0345], ["As", 0.8746, 0.1207, 0.0409], ["As", 0.6087, 0.8624, 0.0443], ["As", 0.8835, 0.641, 0.0442], ["In", 0.0141, 0.2296, 0.0016], ["In", 0.2556, 0.0241, 0.0015], ["In", 0.9875, 0.7697, 0.9988], ["In", 0.2193, 0.5295, 0.9994], ["In", 0.5925, 0.2451, 0.9757], ["In", 0.7537, 0.9744, 0.0087], ["In", 0.5063, 0.7364, 0.9957], ["In", 0.7521, 0.5329, 0.0034], ["O", 0.4872, 0.3878, 0.4594], ["Hf", 0.0924, 0.1407, 0.926], ["O", 0.2213, 0.9968, 0.7907], ["O", 0.4075, 0.2519, 0.8814], ["O", 0.5541, 0.4404, 0.8796], ["O", 0.8316, 0.3278, 0.8663], ["Hf", 0.7348, 0.9981, 0.4539], ["O", 0.5292, 0.9877, 0.8994], ["O", 0.6151, 0.656, 0.4319], ["O", 0.8074, 0.5855, 0.6793], ["O", 0.181, 0.5177, 0.9452], ["O", 0.3645, 0.6216, 0.6702], ["O", 0.4526, 0.0817, 0.8386], ["Nb", 0.5007, 0.7609, 0.456], ["Nb", 0.1779, 0.7083, 0.8597], ["Nb", 0.3469, 0.2652, 0.73], ["Hf", 0.5299, 0.4152, 0.7777], ["Nb", 0.4842, 0.5352, 0.6585], ["O", 0.1726, 0.2503, 0.5151], ["Nb", 0.7157, 0.0858, 0.551], ["Nb", 0.6065, 0.1058, 0.6419], ["O", 0.6658, 0.6754, 0.9029], ["O", 0.3669, 0.7405, 0.9639], ["Nb", 0.4043, 0.5197, 0.8627], ["O", 0.9248, 0.4097, 0.6415], ["O", 0.221, 0.7109, 0.6186], ["Hf", 0.9999, 0.215, 0.5384], ["O", 0.5827, 0.2938, 0.7472], ["O", 0.0872, 0.5524, 0.6098], ["O", 0.6649, 0.2279, 0.6628], ["O", 0.1937, 0.244, 0.7511], ["O", 0.2074, 0.6931, 0.4405], ["O", 0.0286, 0.5862, 0.681], ["O", 0.5054, 0.209, 0.6149], ["Hf", 0.116, 0.142, 0.7896], ["O", 0.7251, 0.4492, 0.916], ["O", 0.7524, 0.9259, 0.7514], ["O", 0.8498, 0.9095, 0.428], ["O", 0.4979, 0.9862, 0.6181], ["O", 0.8612, 0.4216, 0.9794], ["O", 0.922, 0.9719, 0.6976], ["O", 0.3734, 0.8475, 0.6563], ["O", 0.6032, 0.448, 0.6858], ["Nb", 0.9194, 0.4788, 0.6853], ["O", 0.432, 0.4455, 0.8209], ["Hf", 0.249, 0.256, 0.8712], ["O", 0.6088, 0.9565, 0.5544], ["Nb", 0.2363, 0.5483, 0.4517], ["O", 0.634, 0.2226, 0.872], ["O", 0.1661, 0.7742, 0.8135], ["O", 0.1086, 0.3682, 0.8549], ["O", 0.8316, 0.8528, 0.9777], ["O", 0.1539, 0.6871, 0.9914], ["Nb", 0.0928, 0.2286, 0.708], ["O", 0.7944, 0.4244, 0.7175], ["Nb", 0.0746, 0.6989, 0.6443], ["Nb", 0.8475, 0.3528, 0.9376], ["Nb", 0.3746, 0.0422, 0.7961], ["O", 0.3966, 0.1504, 0.76], ["Nb", 0.2246, 0.7671, 0.953], ["O", 0.5813, 0.6505, 0.6886], ["O", 0.7365, 0.5333, 0.8462], ["O", 0.1586, 0.3044, 0.9177], ["O", 1.0, 0.352, 0.7068], ["O", 0.7394, 0.2537, 0.9473], ["O", 0.402, 0.2579, 0.5195], ["O", 0.4508, 0.5759, 0.911], ["O", 0.041, 0.8162, 0.868], ["O", 0.9639, 0.7375, 0.6204], ["Nb", 0.1237, 0.4531, 0.9052], ["Hf", 0.6842, 0.3052, 0.709], ["O", 0.7375, 0.0264, 0.5046], ["Nb", 0.9731, 0.8585, 0.9085], ["O", 0.6201, 0.6204, 0.97], ["Nb", 0.742, 0.7538, 0.9441], ["O", 0.4836, 0.7946, 0.4999], ["O", 0.3229, 0.2552, 0.5822], ["O", 0.9739, 0.4267, 0.9088], ["O", 0.1737, 0.338, 0.6282], ["O", 0.2591, 0.0061, 0.7007], ["O", 0.2315, 0.2832, 0.6897], ["Nb", 0.3685, 0.0023, 0.6669], ["O", 0.8845, 0.3642, 0.4249], ["O", 0.1022, 0.8329, 0.6688], ["O", 0.6311, 0.0849, 0.4225], ["O", 0.4087, 0.4147, 0.6418], ["O", 0.991, 0.2419, 0.8048], ["Nb", 0.0865, 0.8847, 0.7896], ["O", 0.3102, 0.6366, 0.8486], ["O", 0.1029, 0.5857, 0.873], ["O", 0.5021, 0.0544, 0.6811], ["Nb", 0.5799, 0.5145, 0.9293], ["O", 0.136, 0.1291, 0.9778], ["O", 0.4456, 0.9303, 0.782], ["O", 0.6108, 0.533, 0.7557], ["O", 0.9638, 0.242, 0.9484], ["O", 0.4144, 0.859, 0.4244], ["O", 0.2443, 0.0574, 0.5041], ["Nb", 0.363, 0.3417, 0.4799], ["Nb", 0.1589, 0.1247, 0.4704], ["O", 0.0142, 0.126, 0.4904], ["O", 0.7047, 0.0072, 0.6719], ["O", 0.6101, 0.8437, 0.9577], ["O", 0.7682, 0.685, 0.7439], ["O", 0.7817, 0.1678, 0.721], ["O", 0.9405, 0.8039, 0.7852], ["Nb", 0.6837, 0.5741, 0.7121], ["O", 0.0159, 0.3476, 0.5687], ["Nb", 0.486, 0.2673, 0.5676], ["O", 0.8243, 0.6442, 0.9605], ["Nb", 0.6824, 0.3741, 0.8597], ["Hf", 0.3249, 0.2717, 0.642], ["O", 0.8601, 0.1435, 0.5532], ["O", 0.0552, 0.1051, 0.7388], ["O", 0.6447, 0.3611, 0.814], ["O", 0.2296, 0.7677, 0.9018], ["Nb", 0.7887, 0.0208, 0.7113], ["O", 0.2869, 0.4366, 0.8802], ["Nb", 0.2517, 0.1579, 0.5474], ["O", 0.3037, 0.4381, 0.4237], ["O", 0.6174, 0.1976, 0.545], ["O", 0.0346, 0.7726, 0.9434], ["Nb", 0.5362, 0.9913, 0.9494], ["Nb", 0.471, 0.9398, 0.573], ["O", 0.4932, 0.6208, 0.6184], ["O", 0.4219, 0.2475, 0.6878], ["Nb", 0.9767, 0.2921, 0.8504], ["O", 0.6396, 0.0668, 0.9802], ["O", 0.6986, 0.0803, 0.6028], ["O", 0.5099, 0.1528, 0.9361], ["O", 0.1201, 0.124, 0.5668], ["O", 0.4105, 0.8026, 0.5849], ["O", 0.3774, 0.0506, 0.5575], ["O", 0.3877, 0.397, 0.7483], ["Nb", 0.3659, 0.7245, 0.628], ["O", 0.8253, 0.1527, 0.4459], ["O", 0.5183, 0.4022, 0.5699], ["Nb", 0.6683, 0.6633, 0.8525], ["O", 0.0952, 0.5022, 0.4445], ["O", 0.2051, 0.9084, 0.9626], ["O", 0.7248, 0.7684, 0.8181], ["O", 0.6362, 0.8651, 0.4477], ["O", 0.0213, 0.0098, 0.8065], ["O", 0.5296, 0.6363, 0.8426], ["O", 0.0821, 0.2477, 0.4377], ["O", 0.9305, 0.3177, 0.5005], ["O", 0.3084, 0.1041, 0.637], ["O", 0.2895, 0.226, 0.4527], ["Nb", 0.9372, 0.2591, 0.4564], ["Hf", 0.0904, 0.9704, 0.6978], ["Nb", 0.5098, 0.1416, 0.8822], ["O", 0.1246, 0.0242, 0.4361], ["O", 0.232, 0.1928, 0.8233], ["O", 0.5335, 0.4025, 0.9559], ["O", 0.2844, 0.4689, 0.4938], ["O", 0.0771, 0.1267, 0.6728], ["O", 0.2225, 0.1173, 0.8969], ["O", 0.0076, 0.1774, 0.8775], ["Nb", 0.7948, 0.7964, 0.7746], ["O", 0.0024, 0.9998, 0.9207], ["Nb", 0.0546, 0.4109, 0.6113], ["O", 0.1022, 0.8796, 0.7419], ["O", 0.4135, 0.9703, 0.9736], ["O", 0.8215, 0.8222, 0.9056], ["O", 0.4107, 0.6276, 0.4503]]}, "definitions": "The barrier for holes is the channel's valence edge less the insulator's, and that for electrons is the insulator's conduction edge less the channel's. By our own rule, the glass's valence edge passes over one filled level for every 20 anions, which in oxides usually puts it 0.2 to 0.7 eV under the highest, and with nitrogen can put it further. Its conduction edge passes over up to as many empty levels that are spread over fewer than ten atoms.", "run_times": ["r²SCAN and HSE06 on the channel's crystal in our DFT code (8 atoms): 52 s on 16 vCPUs (AMD EPYC).", "melt, quench and vibrations of the glass with PET-MAD, 6 runs (102 atoms): 2,470 to 2,648 s each on 4 vCPUs (AMD EPYC).", "r²SCAN relaxation of the glass in our DFT code, 6 runs (102 atoms): 309 to 752 s each on 16 vCPUs (AMD EPYC, Intel Xeon).", "levels of the glass in our DFT code, once with HSE06 and twice with dielectric-dependent PBE0, 6 runs (102 atoms): 361 to 757 s each on 16 vCPUs (AMD EPYC, Intel Xeon).", "melt and quench of the insulator on the channel with PET-MAD, 10 runs (253 atoms): 1,070 to 1,550 s each on 16 vCPUs (AMD EPYC).", "r²SCAN relaxation of the stack in our DFT code, 10 runs (253 atoms): 475 to 1,030 s each on 16 vCPUs (AMD EPYC, Intel Xeon)."]}